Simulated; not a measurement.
{"formula": "Bi2In2Te5", "space_group": "P-3m1", "property": "optical response and colour of a metal", "method": {"name": "r²SCAN+rVV10", "program": "dft", "known_error": "In our tests on 21 metals, its reflectance near 633 nm missed the measured one by 4 percentage points in the median, but by 19 to 28 in copper, TiN and AuAl₂, and in an earlier test by 38 in VN."}, "notes": ["The spectrum is that of independent particles, without local fields or spin–orbit coupling. The free electrons' damping isn't calculated, but taken as 0.1 eV. The transitions between bands are smeared by 0.1 eV, and their lifetimes, which would smooth peaks and dips, are left out.", "A reflectance is a flat surface's at normal incidence, and the colour is that of its mirror reflection in daylight. They and ε are means over polarisations. The film is free-standing and has that mean ε, and the sunlight is AM1.5G. The sphere is far smaller than the wavelength, and a value for a range is a mean over photon energy.", "Local fields would change ε most for light polarised perpendicular to its layers.", "The lowest plasmon is taken as the first energy at which ε₁ rises through zero with an ε₂ under 2, or under 5 if that zero is sharp. The strongest peak of energy loss can lie far higher. Over 8 eV ε₁ often grazes zero, so the plasmon can be many eV wide, and another zero could have counted. Its energy hasn't been tested against measurement."], "structure": {"cell": {"a": 4.334, "c": 17.967}, "sites": [["Bi", "2d", "1/3", "2/3", 0.1151], ["In", "2c", 0, 0, 0.3381], ["Te", "1a", 0, 0, 0], ["Te", "2d", "1/3", "2/3", 0.4174], ["Te", "2d", "1/3", "2/3", 0.7823]], "relaxed_in": "r²SCAN+rVV10", "starting_structure": "a calculated one from the Alexandria database"}, "values": {"unscreened_plasma_energy_of_free_electrons_eV": 3.19, "least_unscreened_plasma_energy_over_polarisations_eV": 2.77, "polarisation_of_plasmon_and_onset": "across c", "lowest_plasmon_eV": 15.44, "interband_onset_eV": null, "reflectance_percent": {"450 nm": 67, "550 nm": 63, "633 nm": 60, "650 nm": 60}, "permittivity_at_633_nm": {"ε1": 0.47, "ε2": 30}, "interband_ε2": {"0.5 eV": 44, "0.75 eV": 17, "1 eV": 27, "1.25 eV": 31, "1.5 eV": 39, "2 eV": 30, "3 eV": 13, "5 eV": 4.4}, "colour_CIELAB": {"L*": 83, "a*": 0, "b*": -4, "C*": 4}, "sunlight_absorbed_by_an_opaque_piece_percent": 39, "daylight_through_a_10_nm_film_percent": 14, "width_of_hyperbolic_range_eV": 0.0, "absorption_of_a_small_sphere_in_water_um2_per_um3": {"400 to 700 nm": 10, "700 to 1350 nm": 3.4}, "mean_interband_ε2_from_800_to_2500_nm": 29}, "ground_state": {"method": "r²SCAN+rVV10", "program": "dft", "energy_above_hull_meV_per_atom": 74, "magnetic_order": "none"}, "notes_on_the_results": {"notes": ["The free electrons' plasma energy is 3.19 eV (3.4 across c and 2.8 along c). The plasmon is given for light polarised across c, where the crystal conducts best. That polarisation's ε₁ first rises through zero at 0.75 eV, but with an ε₂ of 20 that is too damped to count as a plasmon. The lowest zero that is sharp, or has little loss, is the plasmon at 15.44 eV. By axis, the lowest plasmons are: none under 8 eV (a zero at 0.75 eV is too damped) across c and 6.91 eV (a zero at 0.65 eV is too damped) along c.", "Up to 8 eV, the mean ε₂ of the transitions between bands has local peaks of 39 at 1.5 eV and 5.5 at 6.0 eV. For light polarised across c, the ε₂ of the transitions between bands is already over 1 at 0.3 eV, the lowest energy that is looked at, so no onset is given. A clear window, in which it stays under 1 just above the plasmon, is looked for only where the plasmon lies under 5 eV.", "At 633 nm, by axis, ε is −0.57 + 29i across c and 2.6 + 32i along c.", "Between 0.5 and 5 eV, a small sphere of it in water absorbs with its most prominent peak at 4.29 eV, where its cross-section for each volume is 124 μm² per μm³ and ε is −3.7 + 2.4i for the polarisation that absorbs most. The sphere's plasmon needs ε₁ near −3.5 and a small ε₂.", "From 1.70 eV to 2.20 eV, ε₁ is negative for one polarisation and positive for another, and that is the widest of several such stretches. But to count as hyperbolic it has to be larger in size than ε₂ in both, and no such range is 0.05 eV wide. Within that stretch it comes nearest at 2.08 eV, where ε is −3.0 + 28i across c and 3.7 + 36i along c."]}, "run_times": {"this_property": ["r²SCAN+rVV10 single point with independent-particle optics (9 atoms, 300 k-points, 79 empty bands): 51 min on 4 vCPUs (AMD EPYC)."]}}